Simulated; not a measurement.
{"formula": "V6Mo5Fe", "space_group": "Immm", "property": "magnetic ordering temperature, exchange couplings and magnons", "method": {"name": "r²SCAN linear response, with a classical Monte Carlo", "program": "The DFT code and UppASD 6.0.2"}, "notes": ["The spins are turned slightly, with all the electrons free to relax, and the energy is mapped on E = −Σ J e·e over pairs of unit vectors, so a positive J favours parallel spins.", "The model leaves out anisotropy, which can hold a collinear order against a small gain.", "The Curie–Weiss temperature is much rougher than an ordering temperature, and can have the wrong sign where couplings compete.", "A coupling's neighbours are the number of such pairs that an atom of its first site has, on average.", "An element's sites are numbered as they come in the structure.", "The remaining notes are on the crystal's structure and ground state.", "r²SCAN puts the magnetic metals Cr, Fe and Co too low in energy beside many of their compounds, so one that has been made can seem unstable, most of all where that element is among its competing phases.", "r²SCAN can give a metal moments that are too large, or that the real one lacks, and can choose the wrong order."], "structure": {"cell": {"a": 4.288, "b": 6.067, "c": 12.891}, "sites": [["V", "4g", 0, 0.2512, 0], ["V", "8l", 0, 0.25, 0.3341], ["Mo", "2b", 0, 0.5, 0.5], ["Mo", "4i", 0, 0, 0.1672], ["Mo", "4j", 0.5, 0, 0.337], ["Fe", "2c", 0.5, 0.5, 0]], "relaxed_in": "r²SCAN", "starting_structure": "a calculated one from the Alexandria database"}, "values": {"curie_temperature_K": null, "mean_field_temperature_K": 391, "curie_weiss_temperature_K": -465, "model_keeps_the_order": false, "magnon_bandwidth_meV": null, "mean_spins_with_what_they_induce_μB": {"V1": 0.49, "V2": 0.31, "Fe": 1.48}, "chief_couplings": [{"pair": "V2–Fe", "distance_Å": 2.62, "neighbours": 1, "spins": "opposed", "J_meV": -21.8}, {"pair": "V2–Fe", "distance_Å": 5.03, "neighbours": 3, "spins": "opposed", "J_meV": -2.2}, {"pair": "V2–Fe", "distance_Å": 5.04, "neighbours": 2, "spins": "opposed", "J_meV": -1.7}, {"pair": "V1–Fe", "distance_Å": 2.62, "neighbours": 2, "spins": "opposed", "J_meV": -34.4}, {"pair": "V1–Fe", "distance_Å": 5.04, "neighbours": 2, "spins": "opposed", "J_meV": -3.0}, {"pair": "V1–V1", "distance_Å": 3.02, "neighbours": 1, "spins": "parallel", "J_meV": -1.3}, {"pair": "V1–V1", "distance_Å": 3.05, "neighbours": 1, "spins": "parallel", "J_meV": -0.41}, {"pair": "V1–V2", "distance_Å": 3.03, "neighbours": 4, "spins": "parallel", "J_meV": -0.42}, {"pair": "V2–V2", "distance_Å": 3.03, "neighbours": 1, "spins": "parallel", "J_meV": -0.1}, {"pair": "V2–V2", "distance_Å": 3.03, "neighbours": 1, "spins": "parallel", "J_meV": 0.09}, {"pair": "Fe–Fe", "distance_Å": 4.29, "neighbours": 2, "spins": "parallel", "J_meV": -24.5}]}, "ground_state": {"method": "r²SCAN", "program": "dft", "energy_above_hull_meV_per_atom": 25, "magnetic_order": "ferrimagnetic"}, "notes_on_the_results": {"notes": ["In this calculation it is a metal. The moments on Mo1 (0.14 μB), Mo2 (0.12 μB) and Mo3 (0.15 μB) count as induced, and not as spins. Induced moments are by Hirshfeld's partitioning. The spins of V1 and V2 are given the atoms' own moments, by Hirshfeld's partitioning, since the DFT code's figure for the moment that turns with each is much smaller, or of the other sign. The magnons depend on that choice, and are rough.", "All of one atom's couplings add up to: V1 +63.7, V2 +27.3, Fe +233 meV. In such a sum each counts as positive where it favours this order. The model fades them out between 12 and 24 Å, and each sum is of the faded ones, though the chief couplings are given whole. In the model, parallel spins lie 73 meV per spin above this order, with the structure held.", "Cooled in UppASD, the model ends in a spiral or canted state, 0.33 meV per spin below this order. That gain is 1.0% of the cooled state's energy. In that state the V1–Fe pairs at 2.62 Å that are opposed in this order have a mean cosine of −0.92, and the Fe–Fe pairs at 4.29 Å that are parallel in this order have a mean cosine of +0.71.", "In a classical Monte Carlo (UppASD) the cooled state orders at 158 K, against 391 K in mean field. Since that state isn't the collinear order that was calculated, only the mean-field figure, which is nearly the same for both, is given as a value. Pairs with the small moments of V1 and V2 carry 89% of the couplings. Such moments change their size as they turn, which the model leaves out, so the temperatures are rough. In a ferrimagnet the Curie–Weiss temperature describes only the susceptibility far above the transition, and says little about the transition itself.", "The response is on a k-mesh of 576 points, with a smearing of 0.1 eV.", "A metal's distant couplings converge slowly. In our test on 142 metals of up to 16 atoms, by the force theorem, a k-mesh 1.5 times as fine, with the couplings faded out by 36 Å, changed the mean-field temperature by a median 1%. It changed those stiffnesses and magnon speeds that we would give as values by a median 3%, and one in ten by over 14%, and it reversed the order's stability against small turns in 9 of the metals."]}, "run_times": {"this_property": ["r²SCAN single point (12 atoms, 120 k-points, spin-polarised, light settings): 19 s on 4 vCPUs (AMD EPYC).", "r²SCAN single point with exchange couplings (12 atoms, 576 k-points, spin-polarised): 8.0 min on 16 vCPUs (Intel Xeon).", "UppASD, classical Heisenberg Monte Carlo temperature scan with the model's ground state (7 spins and 8,485 couplings per cell, supercells of some thousands of spins): 28 min on 4 vCPUs (AMD EPYC).", "Together these used 4.0 vCPU-hours."]}}